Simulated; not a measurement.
{"formula": "Cs2PdAs2", "space_group": "Cmcm", "property": "refractive index and optical absorption", "method": {"name": "r²SCAN+rVV10 by independent particles, moved to HSE06's gap, without excitons, local fields, phonons or spin–orbit coupling", "program": "dft", "known_error": "In our tests on 54 crystals with direct gaps over 1.2 eV, it missed the refractive index measured below the gap by 3% on average, while Abbe numbers were about a quarter too high, and absorption near the edge was often only half the measured."}, "notes": ["The onsets share the error of HSE06's gap. In our tests on nine compounds of Pd, Pt or Ir without moments, none an oxide, fluoride or chloride, HSE06 missed the measured gap by 0.3 eV on average, either way."], "caution": "The crystal's structure or ground state is in some doubt; see the notes after the results.", "structure": {"cell": {"a": 6.997, "b": 14.956, "c": 6.332}, "sites": [["Cs", "4c", 0, 0.2081, 0.25], ["Cs", "4c", 0, 0.5893, 0.25], ["Pd", "4a", 0, 0, 0], ["As", "8g", 0.1714, 0.8979, 0.25]], "relaxed_in": "r²SCAN+rVV10", "starting_structure": "a calculated one from the Materials Project"}, "values": {"refractive_index_at_long_wavelengths": 2.73, "electronic_permittivity": 7.45, "refractive_index_at_589_nm": 4.08, "refractive_index_at_589_nm_by_polarisation": {"along a": 3.08, "along b": 4.15, "along c": 4.83}, "birefringence_at_long_wavelengths": 0.274, "birefringence_at_589_nm": 1.75, "abbe_number": null, "onset_of_direct_absorption_at_1_per_μm_eV": 2.01, "onset_above_band_gap_eV": 0.61, "onset_of_direct_absorption_at_10_per_μm_eV": 2.13, "direct_absorption_at_589_nm_per_μm": 7.7, "efficiency_of_an_ideal_solar_cell_0.5_μm_thick_by_direct_absorption_percent": 15.1}, "ground_state": {"method": "r²SCAN+rVV10", "program": "dft", "energy_above_hull_meV_per_atom": 0, "magnetic_order": "none"}, "notes_on_the_results": {"notes": ["Every transition is moved up by 0.69 eV, which makes the least direct gap 1.78 eV, as in HSE06. The band gap in HSE06 is 1.41 eV, and without phonons nothing is absorbed between the two.", "The transition across r²SCAN+rVV10's least direct gap, at Γ, is forbidden or nearly so: its Kane energy 2|p|²/m is under 0.01 eV. The first transition at that point whose mean Kane energy is 1 eV or more lies 0.93 eV higher.", "The polarisations' onsets lie close together: their spread, from where one reaches 1 per μm to where all do, is 0.07 eV.", "Up to 9 eV, the mean ε₂, smoothed, has peaks of 12 at 2.4 eV and 6.7 at 4.5 eV.", "Light of 589 nm lies above the direct gap, so the index there is the real part of a complex one, which we haven't tested and which can change fast with the wavelength. The mean index doesn't rise from 656 nm to 486, where it is 3.43 and 3.23, so it has no Abbe number.", "Sunlight (AM1.5G) offers 32.6 mA/cm² above the band gap of 1.41 eV, of which a film 500 nm thick on a mirror, with no reflection at its front, absorbs 15.0 by direct transitions. With only the radiative loss of a perfect absorber with that gap, a film's efficiency would be 15.1%. With so indirect a gap a real film also absorbs with a phonon's help, as silicon does, and could be far more efficient.", "The remaining notes are on the crystal's structure and ground state.", "At its size, the gap in r²SCAN+rVV10 is typically 20 to 40% too narrow, by our tests, and can be under half the real one."]}, "run_times": {"this_property": ["HSE06 single point with band energies (10 atoms, 48 k-points, bands at 5 k-points): 33 s on 16 vCPUs (AMD EPYC).", "r²SCAN+rVV10 single point with independent-particle optics, 2 runs (10 atoms, 48 k-points): 24 s (1 k-point for the optics, 27 empty bands) and 4.4 min (68 empty bands) on 4 vCPUs (AMD EPYC).", "Together these used 28 vCPU-minutes."]}}